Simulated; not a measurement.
{"formula": "Sc3CoGa3", "space_group": "C2/m", "property": "magnetic moments under pressure", "method": {"name": "r²SCAN, from cells of slightly less and more volume with the shape and atoms relaxed, at 0 K", "program": "dft", "known_error": "In our tests of r²SCAN on three strongly magnetic metals, the net moment's fall with pressure was within 12% of the measured one in two of them, but three times too small in YFe₂, and in 29 crystals whose d ln m/d ln V was 1 or more, another meta-GGA found no magnetic order in half, and typically differed by a factor of two in the rest."}, "notes": ["The remaining notes are on the crystal's structure and ground state.", "r²SCAN puts the magnetic metals Cr, Fe and Co too low in energy beside many of their compounds, so one that has been made can seem unstable, most of all where that element is among its competing phases.", "r²SCAN can give a metal moments that are too large, or that the real one lacks, and can choose the wrong order."], "caution": "The crystal's structure or ground state is in some doubt; see the notes after the results.", "values": {"log_moment_slope_with_log_volume": 2.6, "hydrostatic_bulk_modulus_GPa": 87.6}, "structure": {"cell": {"a": 10.08, "b": 4.053, "c": 13.324, "beta": 110.1}, "sites": [["Sc", "4i", 0.0374, 0, 0.3856], ["Sc", "4i", 0.1007, 0, 0.9218], ["Sc", "4i", 0.2412, 0, 0.2318], ["Co", "4i", 0.2586, 0, 0.5937], ["Ga", "4i", 0.3631, 0, 0.4538], ["Ga", "4i", 0.3844, 0, 0.9233], ["Ga", "4i", 0.4646, 0, 0.7623]], "relaxed_in": "r²SCAN", "starting_structure": "a calculated one from the Alexandria database"}, "ground_state": {"method": "r²SCAN", "program": "dft", "energy_above_hull_meV_per_atom": 28, "magnetic_order": "antiferromagnetic"}, "notes_on_the_results": {"notes": ["With 2% less and more volume (steps of 0.02 in ln V), and the shape and atoms relaxed, in the same magnetic order, the pressure changes by +1.83 and −1.68 GPa, which is a bulk modulus of 87.6 GPa. Each 1% of volume changes a by 0.31%, b by 0.37% and c by 0.35%, and the angles too.", "The integral of the spin density's size, which is 0.26 μB per atom, changes by −5.58% when squeezed and by +4.82% when stretched, so d ln m/d ln V is 2.60.", "The remaining notes are on the crystal's structure and ground state.", "In its magnetic order, a distortion shifts atoms by up to 0.02 Å, which is averaged out in the structure that is given."]}, "run_times": {"this_property": ["r²SCAN relaxation in a fixed cell, 11 runs (28 atoms, 180 k-points, spin-polarised): from 1.9 min (2 steps) to 8.8 min (5 steps) on 16 vCPUs, summing to 50 min."]}}